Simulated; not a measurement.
{"formula": "RbKPtSe2", "space_group": "Imm2", "property": "electric field gradients and quadrupole couplings", "method": {"name": "r²SCAN+rVV10", "program": "dft", "known_error": "In our tests on 74 crystals, 83 quadrupole couplings of various elements lay typically 10% from the measured ones, and within 25% four times in five, though small ones can be far off."}, "notes": ["The gradients are for atoms at rest. Vzz is the tensor's principal value of largest size. A coupling is the size of eQVzz/h, for the isotope's tabulated quadrupole moment Q (Stone, IAEA, INDC(NDS)-0833, 2021).", "Spin–orbit coupling is left out, which can move the gradients at and beside Pt. In our tests it moved some heavy elements' by next to nothing, and Bi's in Bi₂Se₃ by over half.", "The remaining notes are on the crystal's structure and ground state.", "The gap in r²SCAN+rVV10 is typically 20 to 30% too narrow, by our tests."], "caution": "Some of these results are doubtful; see the notes after them.", "structure": {"cell": {"a": 3.765, "b": 7.461, "c": 9.84}, "sites": [["Rb", "2a", 0, 0, 0], ["K", "2a", 0, 0, 0.3963], ["Pt", "2b", 0, 0.5, 0.1952], ["Se", "4d", 0, 0.2182, 0.6956]], "relaxed_in": "r²SCAN+rVV10", "starting_structure": "a calculated one from the Open Quantum Materials Database"}, "values": {"sites": {"Rb": {"Vzz_1e21_V_per_m2": 3.73, "asymmetry": 0.63, "isotope": "87Rb", "quadrupole_coupling_size_MHz": 12.1, "highest_NQR_line_MHz": 6.41}, "K": {"Vzz_1e21_V_per_m2": 1.21, "asymmetry": 1.0, "isotope": "39K", "quadrupole_coupling_size_MHz": 1.76, "highest_NQR_line_MHz": 1.02}, "Pt": {"Vzz_1e21_V_per_m2": null}, "Se": {"Vzz_1e21_V_per_m2": -23.3, "asymmetry": 0.43}}}, "ground_state": {"method": "r²SCAN+rVV10", "program": "dft", "energy_above_hull_meV_per_atom": 6, "magnetic_order": "none"}, "notes_on_the_results": {"notes": ["In 10²¹ V/m², Vzz comes out as −7.46 (asymmetry 0.83) at Pt. That isn't given as a value, since it's what is left of large parts that cancel, on which our codes have disagreed.", "Where the asymmetry is near 1, Vzz's sign and axis say little."]}, "run_times": {"this_property": ["r²SCAN+rVV10 single point with electric field gradients (5 atoms, 288 k-points): 19 s on 4 vCPUs (Intel Xeon)."]}}